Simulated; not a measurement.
{"formula": "AgIn2SbTe2", "space_group": "I-4m2", "property": "band gap", "method": {"name": "HSE06, without phonons or spin–orbit coupling, but for the values that name the coupling", "program": "dft", "known_error": "In our tests on 80 compounds of Cu or Ag, HSE06 missed the measured gap by 0.35 eV on average, and was usually too narrow."}, "notes": ["The change that spin–orbit coupling makes to the gap is from HSE06 made self-consistent with it."], "caution": "Some of these results are doubtful; see the notes after them.", "values": {"band_gap_eV": 0.5, "gap_type": "direct", "valence_top_at": "Γ", "conduction_bottom_at": "Γ", "least_direct_gap_eV": 0.5, "band_gap_with_spin_orbit_eV": 0.27, "least_direct_gap_with_spin_orbit_eV": 0.27}, "structure": {"cell": {"a": 4.563, "c": 19.538}, "sites": [["Ag", "2a", 0, 0, 0], ["In", "4e", 0, 0, 0.3338], ["Sb", "2c", 0, 0.5, 0.25], ["Te", "4f", 0, 0.5, 0.5804]], "relaxed_in": "r²SCAN+rVV10", "starting_structure": "a calculated one, made by putting other elements into a structure from the Materials Project or the Crystallography Open Database and relaxing it with the learned potential PET-OMat"}, "ground_state": {"method": "r²SCAN+rVV10", "program": "dft", "energy_above_hull_meV_per_atom": 17, "band_gap_eV": 0.11, "band_gap_with_spin_orbit_eV": 0.0, "magnetic_order": "none"}, "notes_on_the_results": {"notes": ["In so narrow a gap the coupling may have inverted the bands, which this calculation doesn't check."]}, "run_times": {"this_property": ["HSE06 single point, 2 runs (6 atoms, 72 k-points): 26 to 62 s each on 16 vCPUs (AMD EPYC).", "HSE06 single point with band energies (6 atoms, 72 k-points, bands at 3 k-points): 34 s on 16 vCPUs (AMD EPYC).", "HSE06+SOC single point with band energies, 4 runs (6 atoms, 72 k-points): from 3.3 min to 4.5 min (both of those: bands at 3 k-points) on 16 vCPUs (AMD EPYC), summing to 15 min.", "Together these used 4.6 vCPU-hours."]}}